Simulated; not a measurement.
{"formula": "Ag2GaAlTe4", "space_group": "I-4", "property": "point defect", "of": {"defect": "Mg on Al's site"}, "method": {"name": "r²SCAN+rVV10 supercell at one k-point, searched from several starting structures in PBEsol, corrected for its size, and set against HSE06's band edges", "program": "VASP 6.6.1, with our DFT code for the band edges and the permittivity, and pydefect 0.10.1 for the correction", "known_error": "Twenty-four acceptors' levels were 0.26 eV from measured ones on average, and mostly too deep; formation energies were 0.5 eV off for Schottky and Frenkel pairs, nearly all in halides, and a like calculation of neutral oxygen vacancies was 0.8 eV off."}, "notes": ["Charges from +1 to −1 were calculated, in a supercell of 48 atoms whose images lie 11.7 Å apart. There, at one mean-value k-point, away from Γ, VASP relaxed six defect structures with PBEsol, and then, with r²SCAN+rVV10, the best at each charge that the defect held. A relaxation stops, often at its first step in the second functional, once it is predicted to gain under 4 meV more in the first or 8 meV in the second, and that gain is counted. One that runs out of steps may have up to 50 meV left. The size correction (after Kumagai and Oba) uses a static permittivity of 10.6 to 10.8 by axis.", "Only the nearest neighbours are listed, so longer bonds may be left out.", "The remaining notes are on the crystal's structure and ground state.", "r²SCAN+rVV10 puts Cu's and Ag's filled d levels too high, so such a compound's gap is typically 0.6 to 1.1 eV too narrow, and can close.", "With spin–orbit coupling a gap in r²SCAN+rVV10 is usually too narrow, so it needn't be nearer the real one than the gap without."], "caution": "Some of these results are doubtful; see the notes after them.", "structure": {"cell": {"a": 6.339, "c": 12.021}, "sites": [["Ag", "2a", 0, 0, 0], ["Ag", "2c", 0, 0.5, 0.25], ["Ga", "2b", 0, 0, 0.5], ["Al", "2d", 0, 0.5, 0.75], ["Te", "8g", 0.2305, 0.25, 0.6254]], "relaxed_in": "r²SCAN+rVV10", "starting_structure": "a calculated one from the Open Quantum Materials Database"}, "values": {"host_band_gap_eV": 1.64, "stable_charges": [0, -1], "transition_levels": [{"charges": "0/-1", "above_valence_band_eV": 0.05, "below_conduction_band_eV": 1.59, "kind": "shallow acceptor"}], "formation_energy_with_fermi_level_at_valence_band_top_eV": {"0": 0.88, "-1": 0.93}, "formation_energy_with_fermi_level_in_mid_gap_eV": 0.11, "growth_for_these_energies": {"favours_the_defect": "most", "chemical_potentials_from_elements_at_0_K_eV": {"Mg": -1.97, "Al": -1.34}, "in_equilibrium_with": ["solid AgGaTe₂ from the Materials Project", "solid Ag₂Te from the Materials Project", "solid MgTe from the Materials Project", "solid MgTe₂ from the Materials Project"]}}, "ground_state": {"method": "r²SCAN+rVV10", "program": "our DFT code", "energy_above_hull_meV_per_atom": 1, "magnetic_order": "none"}, "notes_on_the_results": {"notes": ["Aligned by the mean electrostatic potential, HSE06's valence-band top lies 0.29 eV below r²SCAN+rVV10's, and its conduction-band bottom 0.18 eV above r²SCAN+rVV10's, whose gap is 1.18 eV with the supercell's settings. These values leave out spin–orbit coupling, which narrows the ground state's gap by 0.17 eV. Unless it is said below, a deep level stays put while those edges move, so its depth changes by that edge's shift.", "The level (0/−1) is shallow: no deeper state of its hole was found by a search that began in PBEsol, and a hydrogen-like model with a calculated band mass of 0.39 free-electron masses binds it by roughly 0.048 eV.", "At a charge of −1, it has 4 Te at 2.73 Å, where Al had 4 Te at 2.62 Å.", "With the Fermi level at the valence-band top, the formation energy is 1.24 eV at a charge of +1. By these runs that charge is never stable, and in a larger cell the defect may not keep it.", "With the Fermi level less than 0.71 eV below the conduction-band bottom its energy is below zero, so it would form until it had pushed the Fermi level back."]}, "run_times": {"this_property": ["Our DFT code, r²SCAN single point, 2 runs (8 atoms): 11 s (36 k-points) and 14 s (144 k-points) on 4 vCPUs.", "Our DFT code, r²SCAN single point with band energies, 3 runs (8 atoms): from 9 s (75 k-points, bands at 4 k-points) to 19 s (36 k-points, bands at 62 k-points) on 4 vCPUs (AMD EPYC), summing to 39 s.", "Our DFT code, HSE06 single point with band energies (8 atoms, 75 k-points, bands at 4 k-points): 2.1 min on 16 vCPUs (AMD EPYC).", "Our DFT code, r²SCAN DFPT Γ-point phonons, permittivity and Born charges with their ground state (8 atoms, 5×5×5 k-mesh, 7×7×7 k-mesh for the density and further k-points of its own for the field's response): 86 s on 16 vCPUs (AMD EPYC).", "pydefect, finite-size charge corrections, 6 runs: 2 s each on 4 vCPUs (Intel Xeon), summing to 12 s.", "Its runs, timed or not, include those on the perfect crystal, and any on an element, but not those behind its hull of competing phases."]}}